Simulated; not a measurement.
{"formula": "K2PbO3", "space_group": "Cmc2_1", "property": "effective masses", "method": {"name": "r²SCAN without spin–orbit coupling or phonons, as the bare bands' conductivity masses, averaged over each edge's carriers at 300 K", "program": "The DFT code and BoltzTraP2 26.3.1", "known_error": "We have no test on bands as narrow as its holes', whose masses depend strongly on the functional, and whose real carriers often hop as small polarons, while in our tests the electrons' masses of 12 semiconductors were 8% off HSE06's."}, "notes": ["A carrier's mass is the harmonic mean over directions.", "The distance to the next band is the least at one k-point, among the states within 0.1 eV of the edge.", "Values are capped at 50 mₑ. A heavier mass is only rough, and the interpolation's noise can make it far too light.", "The remaining notes are on the crystal's structure and ground state.", "A real form can lie above another if it is made at high pressure or temperature. DFT can also misrank two forms, as r²SCAN puts rutile above anatase, and hcp Co above bcc.", "The gap in r²SCAN is typically 20 to 30% too narrow, by our tests."], "values": {"electron_mass_mₑ": 0.53, "electron_masses_by_direction_mₑ": {"along c": 0.4, "along a": 0.64, "along b": 0.64}, "electron_density_of_states_mass_mₑ": 0.53, "effective_density_of_conduction_states_at_300_K_per_cm3": 9.6e+18, "conduction_bottom_at": "Γ", "distance_to_the_next_conduction_band_eV": 1.92, "hole_mass_mₑ": 11, "hole_masses_by_direction_mₑ": {"along c": 4.5, "along b": 39, "along a": "over 50"}, "hole_density_of_states_mass_mₑ": 12, "effective_density_of_valence_states_at_300_K_per_cm3": 1.1e+21, "valence_top_at": "Γ", "distance_to_the_next_valence_band_eV": 0.02}, "structure": {"cell": {"a": 10.632, "b": 6.966, "c": 6.007}, "sites": [["K", "8b", 0.1627, 0.1381, 0], ["Pb", "4a", 0, 0.4007, 0.4679], ["O", "4a", 0, 0.1251, 0.3581], ["O", "8b", 0.1332, 0.4656, 0.733]], "relaxed_in": "r²SCAN", "starting_structure": "a calculated one from the Materials Project"}, "ground_state": {"method": "r²SCAN", "program": "dft", "energy_above_hull_meV_per_atom": 29, "magnetic_order": "none"}, "notes_on_the_results": {"notes": ["Holes, whose edge lies at Γ: 4.54 mₑ along c, 38.8 along b and 56 along a, with a harmonic mean of 11.4. Their density-of-states mass, with all bands and valleys, is 12.2 mₑ. At the edge's own wavevector, the next band lies 0.09 eV lower. Among the states within 0.1 eV of the edge, that vertical distance falls to about 0.02 eV.", "The remaining notes are on the crystal's structure and ground state.", "The crystal lies 29 meV per atom above another structure of this formula, a measured one (COD 1527292) in space group P6_3/mcm."]}, "run_times": {"this_property": ["r²SCAN single point with band energies, 3 runs (12 atoms, 48 k-points): from 11 s (bands at 1 k-point) to 20 s (bands at 48 k-points) on 4 vCPUs (AMD EPYC), summing to 47 s.", "r²SCAN single point with band energies, 4 runs (12 atoms, 48 k-points): from 17 s (bands at 257 k-points) to 19 s (bands at 248 k-points) on 16 vCPUs (AMD EPYC), summing to 72 s.", "BoltzTraP2, band interpolation and Boltzmann transport (12 atoms, 7 bands, 564 irreducible k-points): 23 s on 4 vCPUs (AMD EPYC).", "Together these used 24 vCPU-minutes."]}}